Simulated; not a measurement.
{"formula": "Ti3CP", "space_group": "Cmcm", "property": "Bader charges", "method": {"name": "r²SCAN, with Bader's analysis of the density", "program": "our DFT code", "known_error": "In our tests on over 100 crystals, our DFT code's and VASP's mean charges of an element differed by 0.01 e in the median, and by about 0.3 e at most, in perchlorates, where our DFT code's match a calculation with all the electrons."}, "notes": ["Sites are numbered by element in the order of the structure's list, and are given only where an element's atoms differ by 0.05 e or more.", "A Bader charge is not an oxidation state: in a salt it's usually smaller, and in an alloy it also counts how the atoms share the space.", "Our own script averages the atoms' charges, and gives any maximum of the density on a bond between two like atoms of a non-metal or metalloid to those atoms.", "Electrons between the atoms, as in an electride, count as an atom's unless the density has a maximum there."], "values": {"mean_charges_e": {"Ti": 1.34, "C": -2.11, "P": -1.9}, "charges_of_unlike_sites_e": {"Ti1": 1.37, "Ti2": 1.32}, "mean_basin_volumes_Å3": {"Ti": 10.3, "C": 13.3, "P": 21.1}}, "structure": {"cell": {"a": 3.226, "b": 10.109, "c": 7.995}, "sites": [["Ti", "4c", 0, 0.0609, 0.25], ["Ti", "8f", 0, 0.3674, 0.0551], ["C", "4a", 0, 0, 0], ["P", "4c", 0, 0.7469, 0.25]], "relaxed_in": "r²SCAN", "starting_structure": "a calculated one from the Alexandria database"}, "ground_state": {"method": "r²SCAN", "program": "our DFT code", "energy_above_hull_meV_per_atom": 0, "magnetic_order": "none"}, "run_times": {"this_property": ["Our DFT code, r²SCAN single point with Bader charges (10 atoms, 750 k-points): 33 s on 4 vCPUs (AMD EPYC)."]}}